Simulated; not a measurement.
{"fragment": "TaI5", "formula": "TaI5", "covered_by": "I*, 10 in the cell, or 6.5 a nm²", "face": "TaSi₂(10-12)", "about": "Part of a network of reactions for the thermal atomic layer deposition of TaSi2 on itself. The slab was cut from the crystal at rev-vdW-DF2's lattice (a = 4.800, c = 6.586 Å), and is 7.6 Å thick, with its lowest 52% of atoms held and Si outermost. In rev-vdW-DF2 it had the lowest surface energy of 24 endings of 6 low-index faces that aren't polar, each in its smallest cell, at chemical potentials midway between those of the film's equilibria with its two neighbouring solids. In rev-vdW-DF2's tests of this slab with Cl, CO and an adatom, a finer k-mesh than the energies' moved an energy of adsorption by up to 0.009 eV (0.6%), a wider cell (where the site was the same) by 0.01 eV (0.7%), and more held layers by 0.06 eV (3.8%), where the percentages are of those energies' mean size.", "method": "Plane-wave PAW DFT in our DFT code. rev-vdW-DF2 made the structures and vibrations, from starts that learned potentials proposed, and r²SCAN+rVV10, optB88-vdW and RPBE are single points on those structures. optB88-vdW is close kin to rev-vdW-DF2, so their agreement shows little. RPBE has no dispersion, so it binds large fragments too weakly, to the slab and to each other. A star marks what is adsorbed. Energies are electronic, with no zero-point energy unless they say so. PET-MAD ran with D3 dispersion. The slab is Ta27Si60, with its lowest 45 atoms held, in a cell of 1.53 nm² by 30 Å, with a dipole correction. Its k-mesh is 2×2 shifted for structures and 3×3 shifted for energies, which are extrapolated from a Gaussian smearing of 0.2 eV. Each energy had a search for lower electronic states. rev-vdW-DF2's also tested for a magnet, and the other methods have spin only where it found one. In a bond or a structure the slab's atoms are marked (s) and the layer's (l), and z is from the slab's highest atom under the layer alone. Atoms count as bonded within 1.22 times the sum of their covalent radii plus 0.1 Å, and hollows of different stacking aren't told apart. Wavenumbers are with the slab held still, so by the reduced mass the stretch of a bond to one of its atoms is too low, by up to about half where that atom is much the lighter. The layer is held still too, so the stretch of a heavy atom's bond to one of its light atoms can be several times too low. The layer's copies are spectators, and whatever the equation names is added to them. Every structure has that same count, which stay whole on the slab but are arranged anew, and its energy is taken against the layer alone, as its own search arranged it, which needn't be the lowest way. What is added can squeeze the spectators into the rest of a small cell, which can cost more than on a wide face at this coverage. Only a metal atom that is added, bare or in a complex, may bond to spectators, and not if one of its ligands is their like. Any other bond to one counts as another species, and so as another step. Whether such a layer would form, or last at a process's temperature, isn't tested here.", "the_layer_alone_in_rev-vdW-DF2": {"copies_by_their_bonds": {"I to 1 Si and 1 Ta": 5, "I to 1 Si": 4, "I to 1 Ta": 1}, "it_rebuilds_the_face": "It moves atoms of the slab by up to about 0.8 Å."}, "known_errors": ["Against 9 binding energies of H, O and small molecules on Ru, Rh and Ir, derived from measurements, the mean absolute error was 0.33 eV (29% of the mean size) in rev-vdW-DF2, 0.49 (43%) in r²SCAN+rVV10, 0.33 (29%) in optB88-vdW and 0.29 (25%) in RPBE. In rev-vdW-DF2, all of them were too strong. RPBE's error is mostly that of NH₃ and two alkanes, which it binds too weakly or not at all. In rev-vdW-DF2, 7 differences between them of over 0.2 eV (0.61 on average) were 25% off, and 100% had the right sign. So rev-vdW-DF2 missed our pass mark (0.2 eV and 25%, with differences under 50% off and 85% right in sign). Trends between faces are barely tested. No measured case had a halogen, a precursor or a large ligand, or was on Mo or a compound.", "In all 26 whole reactions that were checked against tabulated enthalpies (of metal halides, carbonyls and RuO₄), all four methods put the way from the gaseous precursor to the film too far uphill, by a mean 1.6 to 1.9 eV a molecule (47% to 57% of the mean size). Their spread doesn't show this error, and how it's shared among the steps is unknown.", "That check is of clean faces. Among spectators only two values were checked, water's binding among O on Ru and CO's barrier to burning among O on Rh (with 0.44 of a layer, against the measured 0.5), and the mean absolute error was 0.18 eV (20% of the mean size) in rev-vdW-DF2, 0.33 (37%) in r²SCAN+rVV10, 0.18 (21%) in optB88-vdW and 0.27 (30%) in RPBE. These are too few for a pass.", "A lower arrangement may exist. A fragment that is no step's reactant has seldom had such a start.", "Of 161 random states and tops on covered faces, a search twice as long from another seed found one lower by over 0.1 eV for 29 (18%), by 1.12 eV at most, and only a higher one for 25. It found one for 1 of the 2 that had none.", "In 14 random cases with no spin in the narrower cells, VASP's r²SCAN+rVV10 gave the saddles' heights over their two ends within 0.008 eV of this program's on average (1.0% of their mean size), and 0.04 eV at worst."], "search": "The learned potential PET-MAD relaxed 112 starts, and then 96 changes to the lowest. The starts brought the free molecule down onto the layer or into a hole in it, or took its poses from the clean face, so a lower form may lie behind a barrier. Some were set aside, as two spectators came within bonding distance (51 starts); it bonded to a spectator (3 starts); it broke up (2 starts); a spectator rose out of contact with the slab (1 start). Another learned potential relaxed the lowest again. DFT relaxed 5 of the proposed structures.", "reaction": "TaI5(g) → TaI5*", "its_energy_eV": {"covered": {"rev-vdW-DF2": -0.71, "r²SCAN+rVV10": -0.8, "optB88-vdW": -0.94, "RPBE": 0.45, "range": "1.39 eV, 192% of their mean size (0.23 eV without RPBE)", "signs": "differ, but only by RPBE's"}, "clean": {"rev-vdW-DF2": -2.84, "r²SCAN+rVV10": -2.9, "optB88-vdW": -2.61, "RPBE": -0.81}}, "rise_from_the_clean_face_eV": {"rev-vdW-DF2": 2.13, "r²SCAN+rVV10": 2.1, "optB88-vdW": 1.67, "RPBE": 1.26, "range": "0.87 eV, 49% of their mean size (0.46 eV without RPBE)", "signs": "agree"}, "in_rev-vdW-DF2": {"bonded": "it lies clear of the slab", "bonded_on_the_clean_face": "Ta to 5 Si and 2 Ta; I to 1 Si (×2); I to 1 Ta (×2)", "bonds_to_the_slab_Å": "none, and the nearest contact is 5.29 Å", "own_bonds_Å": {"Ta1–I2": 2.72, "Ta1–I3": 2.71, "Ta1–I4": 2.71, "Ta1–I5": 2.69, "Ta1–I6": 2.6}, "bader_charge_e": -0.03, "bader_charges_e": {"Ta1": 1.72, "I2": -0.38, "I3": -0.37, "I4": -0.37, "I5": -0.34, "I6": -0.28}, "work_function_eV": {"the_layer_alone": 4.92, "with_it": 4.74}, "wavenumbers_cm-1": "8 10 14 20 21 23 27 55 60 71 78 80 97 123 160 182 189 214", "to_the_nearest_spectators_Å": ["I3–I(l) 3.94", "I3–I(l) 3.99", "I4–I(l) 4.00"], "structure_Å": "Ta1 0.00 0.00 5.68; I2 2.26 1.43 5.20; I3 1.43 -2.19 4.97; I4 -2.22 -1.42 5.07; I5 -1.36 2.22 5.04; I6 -0.03 -0.07 8.29; I(l) -0.16 -3.88 1.79; I(l) 3.17 -0.52 1.79; I(l) -1.01 0.00 1.53"}, "notes": ["TaI5* is bound differently on the clean face (Ta to 5 Si and 2 Ta; I to 1 Si (×2); I to 1 Ta (×2)), so the two faces' values are of unlike states."], "doubts": ["Some of these results are doubtful; see the notes after them."], "notes_on_the_results": {"doubts": ["TaI5*, with the layer, moves an atom of the slab by about 0.81 Å, so it doesn't simply lie on the face as that was cut.", "In rev-vdW-DF2 2 of 5 starts of TaI5* didn't stay as they were. The lowest of those bonded to a spectator, or changed or pushed off one, 0.04 eV below the given state, which may be short-lived.", "On PET-MAD 16 of 112 starts of TaI5* broke up, so it may split where it reaches the slab, as most of those starts put it in a ready hole in the layer. Its state is only the lowest that stayed whole.", "In rev-vdW-DF2 1 of 5 starts of TaI5* on the clean face didn't stay as they were. The lowest of those became TaI4* + I*, 0.22 eV above the given state, which may be short-lived."]}, "run_times": ["a search for a fragment's layers with the learned potential PET-MAD (103 atoms): 1,424 s on 16 vCPUs (AMD EPYC).", "anneals by molecular dynamics, and relaxations with a learned potential, and not DFT (97 atoms): 120 s on one shared H100.", "relaxations with a learned potential, and not DFT, 2 runs (97 to 103 atoms): 1 to 2 s each on one shared H100.", "rev-vdW-DF2 relaxation of a slab in our DFT code, 9 runs (97 to 103 atoms): 125 to 940 s each on 16 vCPUs (AMD EPYC, Intel Xeon).", "rev-vdW-DF2 single point on a slab in our DFT code, with a search for lower electronic states, 4 runs (97 to 103 atoms): 55 to 667 s each on 16 vCPUs (AMD EPYC, Intel Xeon).", "a search for a fragment's poses with the learned potential PET-MAD (93 atoms): 1,154 s on 16 vCPUs (AMD EPYC).", "a search for a fragment's poses among spectators with the learned potential PET-MAD (103 atoms): 808 s on 16 vCPUs (Intel Xeon).", "a search for spectators' places around a held fragment with the learned potential PET-MAD (103 atoms): 411 s on 16 vCPUs (AMD EPYC).", "r²SCAN+rVV10 single point on a slab in our DFT code, with a search for lower electronic states, 2 runs (97 to 103 atoms): 277 to 297 s each on 16 vCPUs (AMD EPYC).", "optB88-vdW single point on a slab in our DFT code, with a search for lower electronic states, 2 runs (97 to 103 atoms): 95 to 137 s each on 16 vCPUs (AMD EPYC).", "RPBE single point on a slab in our DFT code, with a search for lower electronic states, 2 runs (97 to 103 atoms): 64 to 79 s each on 16 vCPUs (AMD EPYC).", "rev-vdW-DF2 force constants of an adsorbate by finite differences in our DFT code (103 atoms): 788 s on 16 vCPUs (AMD EPYC)."]}